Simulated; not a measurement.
{"formula": "Ba2Cr5S10", "space_group": "P-1", "property": "orbital make-up of the electronic states", "method": {"name": "r²SCAN, with Löwdin's projections of the states", "program": "our DFT code", "known_error": "In our tests on 61 crystals, our DFT code and VASP agreed within 0.05 eV on a centre and 1 point on a share nine times in ten, but another choice of orbitals often changes a share by 10 to 60% of itself, and typically moves a centre by 0.1 eV, or by 0.3 for an early metal's d and 0.7 for a metal's p."}, "notes": ["Our DFT code projects the states on free atoms' orbitals, made orthogonal by Löwdin's method, and our own script averages over energy, so counts and shares are approximate.", "A shell's centre is the mean energy of the middle 80% of its filled states, over all its element's atoms, and its marks are the means around their 10% and 90% points. Its count includes its share of the bonds, so a formally empty shell has one too.", "Energies are from the Fermi level, and states are counted down to −17 eV. A shell may have gaps between its marks, so its centre is a mean and needn't be a level. Weight in a distant band can pull a mark far out, and the centre too.", "Densities of states are of both spins, and are converged to about 5%, except beside narrow peaks and in dips. Those at the Fermi level are averaged over about 0.1 eV, so beside a steep edge they take in its tail.", "The rest of the states lies in shells that aren't named, such as most elements' outer s, or in no orbital, as between the atoms. Most metals' empty p shells aren't projected on, so their neighbours' counts and shares take in part of that weight.", "The empty d shell of Ba is projected on for the shares, and not for the counts.", "The d shell of Ba is wide enough to take in part of the neighbours' states, so its weight at the Fermi level can be too high.", "These states are calculated without spin–orbit coupling, which would split Ba 5p.", "The remaining notes are on the crystal's structure and ground state.", "Without a U, r²SCAN can turn an insulating sulfide or selenide with moments into a metal, as r²SCAN did GaV₄S₈ in our tests, though most such metals had no gap in HSE06 either.", "r²SCAN can give a metal moments that are too large, or that the real one lacks, and can choose the wrong order."], "caution": "The crystal's structure or ground state is in some doubt; see the notes after the results.", "structure": {"cell": {"a": 5.896, "b": 6.819, "c": 17.197, "alpha": 84.54, "beta": 87.45, "gamma": 90.07}, "sites": [["Ba", "2i", 0.1409, 0.1852, 0.2671], ["Ba", "2i", 0.2648, 0.7635, 0.9439], ["Cr", "2i", 0.0626, 0.2864, 0.8456], ["Cr", "2i", 0.2163, 0.3292, 0.6715], ["Cr", "2i", 0.2619, 0.3776, 0.4906], ["Cr", "2i", 0.2725, 0.876, 0.4982], ["Cr", "2i", 0.421, 0.7104, 0.1665], ["S", "2i", 0.0784, 0.1112, 0.573], ["S", "2i", 0.0867, 0.603, 0.5772], ["S", "2i", 0.149, 0.6852, 0.2731], ["S", "2i", 0.1856, 0.481, 0.1077], ["S", "2i", 0.1864, 0.968, 0.1074], ["S", "2i", 0.3169, 0.264, 0.9418], ["S", "2i", 0.3265, 0.0772, 0.7696], ["S", "2i", 0.3278, 0.5322, 0.7697], ["S", "2i", 0.4294, 0.1417, 0.416], ["S", "2i", 0.4443, 0.6485, 0.4172]], "relaxed_in": "r²SCAN", "starting_structure": "a calculated one from the Materials Project"}, "values": {"filled_shells": {"Ba 5p": {"electrons_per_atom": 6.0, "centre_eV": -12.75, "lower_mark_eV": -13.5, "upper_mark_eV": -11.9}, "Cr 3d": {"electrons_per_atom": 4.7, "centre_eV": -2.25, "lower_mark_eV": -5.6, "upper_mark_eV": -0.6}, "S 3p": {"electrons_per_atom": 4.8, "centre_eV": -2.8, "lower_mark_eV": -4.8, "upper_mark_eV": -0.7}}, "states_at_the_fermi_level_per_eV_per_atom": 0.27, "mean_states_per_eV_per_atom_in_ranges_from_the_fermi_level": {"−1.5 to 0 eV": 0.81, "−0.3 to 0 eV": 0.27, "0 to 0.3 eV": 0.2, "0 to 1.5 eV": 0.1}, "shares_at_the_fermi_level_percent": {"S 3p": 64, "Cr 3d": 31, "Ba 5d": 2, "the rest": 3}, "states_at_the_fermi_level_per_eV_per_atom_of_its_element": {"Ba 5d": 0.056, "Cr 3d": 0.28, "S 3p": 0.29}}, "ground_state": {"method": "r²SCAN", "program": "our DFT code", "energy_above_hull_meV_per_atom": 32, "magnetic_order": "antiferromagnetic", "kind_of_order_is_decided_in_this_method": false}, "notes_on_the_results": {"notes": ["Within 1.5 eV of the Fermi level the density of states, per eV and atom and averaged over about 0.1 eV, is highest (1.18) at −0.80 eV. Unaveraged, it is under 0.002, as in a gap or a very light band, from about +0.21 to +1.21 eV.", "The remaining notes are on the crystal's structure and ground state.", "The magnetic order is undecided, since the lowest states are too close to rank with confidence.", "Against the structure on which the magnetic orders were first compared, the lowest one's relaxation strains the crystal by up to 1.2% and shifts atoms by up to 0.09 Å.", "The ground state's Fermi level lies about 0.3 eV below a gap of about 1.0 eV, with 4 holes between them for every 68 atoms."]}, "run_times": {"this_property": ["Our DFT code, r²SCAN single point with density of states, 2 runs (68 atoms, 54 k-points, 240-point k-mesh for the density of states, spin-polarised): 40 to 41 min each on 16 vCPUs (AMD EPYC).", "Of these, the runs added for the analysis of the shells (methods run: r²SCAN) used 11 vCPU-hours.", "Of these, the runs added for the analysis of the Fermi level (methods run: r²SCAN) used 11 vCPU-hours.", "A calculation may also rest on runs that weren't added for it."]}}